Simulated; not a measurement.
{"formula": "Y2CdS4", "space_group": "Fd-3m", "property": "large polarons", "method": {"name": "r²SCAN+rVV10, by Fröhlich's model and Feynman's solution of it, from the band masses, the Born charges and the vibrations at Γ, with the response to a field in r²SCAN", "program": "dft", "known_error": "In our tests on six simple semiconductors and halides, the electrons' coupling lay within 20% of the value that follows from measurements in five (listed by Devreese, arXiv:cond-mat/0004497) and was half of it in CuCl (whose measured phonon we took from memory), and holes, edges of d or f bands and compounds of Pb, Bi or Po weren't tested."}, "notes": ["Masses are in electron masses, at the polar phonons' energy from each band edge, and α is the Fröhlich coupling. The model leaves out short-range forces, which can trap a carrier whatever its α.", "The remaining notes are on the crystal's structure and ground state.", "The gap in r²SCAN+rVV10 is typically 20 to 30% too narrow, by our tests."], "caution": "The crystal's structure or ground state is in some doubt; see the notes after the results.", "structure": {"origin_choice": 2, "cell": {"a": 11.206}, "sites": [["Y", "16c", 0, 0, 0], ["Cd", "8b", 0.375, 0.375, 0.375], ["S", "32e", 0.2434, 0.2434, 0.2434]], "relaxed_in": "r²SCAN+rVV10", "starting_structure": "a calculated one from the Materials Project"}, "values": {"electron_frohlich_coupling": 1.02, "electron_polaron_binding_meV": 39, "electron_polaron_mass_m_e": 0.32, "hole_frohlich_coupling": 1.97, "hole_polaron_binding_meV": 76, "hole_polaron_mass_m_e": 1.7, "mean_longitudinal_polar_phonon_meV": 37}, "ground_state": {"method": "r²SCAN+rVV10", "program": "dft", "energy_above_hull_meV_per_atom": 6, "magnetic_order": "none"}, "notes_on_the_results": {"notes": ["ε∞ is 5.54 and ε₀ is 12.8, and 1/ε∞ − 1/ε₀, as a mean over directions, is 0.102. The longitudinal polar modes that screen most lie between 31 and 43 meV.", "Electrons, at Γ: the conductivity mass is 0.27, and α uses ⟨√m⟩² = 0.27. Summed over the polar modes, α is 1.02, and with a mean phonon of 37 meV the length √(ħ/2mω) is 19.5 Å. The polaron is bound by 38.6 meV, and its mass is 0.32.", "Holes, at Γ: the conductivity mass is 1.1, and α uses ⟨√m⟩² = 1.0, over 3 bands. Summed over the polar modes, α is 1.97, and with a mean phonon of 37 meV the length √(ħ/2mω) is 10.1 Å. The polaron is bound by 75.7 meV, and its mass is 1.7. The bands' mixing, which is left out, would make the polaron heavier. By direction and band, the masses run from about 0.23 to 3.0 or more, so one mass stands for them only roughly.", "The remaining notes are on the crystal's structure and ground state.", "Learned potentials relaxed some other structures of this formula and put them higher, and DFT didn't calculate them, so one may still be lower."]}, "run_times": {"this_property": ["r²SCAN+rVV10 finite-difference Γ-point phonons with their ground state (14 atoms, 4×4×4 k-mesh): 47 s on 16 vCPUs (Intel Xeon).", "r²SCAN DFPT permittivity and Born charges with their ground state (14 atoms, 4×4×4 k-mesh, further k-points of its own for the field's response): 19 s on 16 vCPUs (AMD EPYC).", "r²SCAN+rVV10 single point with band energies (14 atoms, 3×3×3 k-mesh, bands at 49 k-points): 8 s on 16 vCPUs (Intel Xeon).", "Together these used 20 vCPU-minutes."]}}